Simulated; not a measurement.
{"series": "Capture at the levels of Ru_In in zinc-blende InP", "what_changes": "the charge", "about": "These values are gathered from the members' own records, and the series may have further members that aren't given here. A pair of members is compared in the methods that have both. The methods disagree on it if two put it in opposite orders, each by more than any stated margin, and it's otherwise too close to tell if one is within that margin. Signs are counted likewise. A percentage is null where the mean size is within the margin. Agreement between methods doesn't show that they're right.", "quantities": [{"quantity": "the level above the valence band, in eV", "methods_and_checks": ["DFT, in supercells of 120 to 224 sites, with the screened hybrid HSE06, r²SCAN with 1/ε∞ of exact exchange (DD-r²SCAN), the middle-range hybrid HISS and plain r²SCAN. Each has its own band edges and its own curves, along the line between the two charges' minima. A small v is a vacancy. HSE06's levels passed their lab check, missing 55 measured ones, mostly in Si, Ge and GaN, by 0.13 eV on average (10% of the gap), while HISS's and r²SCAN's failed it. HSE06's differences within a host missed by 0.14 eV, nearly their own mean size, its only three in oxides were about 0.4 eV too shallow, and no gate oxide or silicon nitride was checked."], "members": [{"member": "(+1/0)", "HSE06": 0.83, "DD-r²SCAN": 0.87, "HISS": 0.86, "r²SCAN": 0.68}, {"member": "(0/-1)", "note": "It's outside the gap in r²SCAN.", "HSE06": 1.27, "DD-r²SCAN": 1.31, "HISS": 1.31, "r²SCAN": 1.11}], "agreement": {"margin": 0.03, "all methods": {"on_each_member's_sign": {"agree": 2, "disagree": 0}, "on_each_pair's_order": {"disagree": 0}}, "DD-r²SCAN against HSE06": {"on_each_member's_sign": {"agree": 2, "disagree": 0}, "on_each_pair's_order": {"disagree": 0}, "mean_difference": 0.04, "mean_absolute_difference_as_percent_of_the_mean_size": 3.8, "mean_absolute_difference_in_changes_between_members_as_percent_of_their_mean_size": 0.0}, "HISS against HSE06": {"on_each_member's_sign": {"agree": 2, "disagree": 0}, "on_each_pair's_order": {"disagree": 0}, "mean_difference": 0.035, "mean_absolute_difference_as_percent_of_the_mean_size": 3.3, "mean_absolute_difference_in_changes_between_members_as_percent_of_their_mean_size": 2.3}, "r²SCAN against HSE06": {"on_each_member's_sign": {"agree": 2, "disagree": 0}, "on_each_pair's_order": {"disagree": 0}, "mean_difference": -0.155, "mean_absolute_difference_as_percent_of_the_mean_size": 14.8, "mean_absolute_difference_in_changes_between_members_as_percent_of_their_mean_size": 2.3}}}, {"quantity": "the mean of the two charges' relaxation energies, in eV", "methods_and_checks": ["DFT, in supercells of 120 to 224 sites, with the screened hybrid HSE06, r²SCAN with 1/ε∞ of exact exchange (DD-r²SCAN), the middle-range hybrid HISS and plain r²SCAN. Each has its own band edges and its own curves, along the line between the two charges' minima. A small v is a vacancy. These missed their lab check: 20 in HSE06, mostly in GaN, were too large by 0.17 eV on average (53% of their mean), as an offset and not a factor, though changes within a host were good to 28%."], "members": [{"member": "(+1/0)", "HSE06": 0.2, "DD-r²SCAN": 0.19, "HISS": 0.24, "r²SCAN": 0.16}, {"member": "(0/-1)", "HSE06": 0.19, "DD-r²SCAN": 0.18, "r²SCAN": 0.16}]}, {"quantity": "the classical barrier to capturing an electron, in eV, where the level is in the gap and the curves give one under 2.5", "methods_and_checks": ["DFT, in supercells of 120 to 224 sites, with the screened hybrid HSE06, r²SCAN with 1/ε∞ of exact exchange (DD-r²SCAN), the middle-range hybrid HISS and plain r²SCAN. Each has its own band edges and its own curves, along the line between the two charges' minima. A small v is a vacancy. These missed their lab check: half of 16 in HSE06 were 0.12 to 2.3 eV where the measured activation energy is under 0.09, so a high one doesn't show that the real capture is slow."], "members": [{"member": "(+1/0)", "note": "HSE06's, DD-r²SCAN's, HISS's and r²SCAN's rest on an extended curve.", "r²SCAN": 0.06}, {"member": "(0/-1)", "note": "HISS's rests on an extended curve.", "HSE06": 0.02, "DD-r²SCAN": 0.0, "HISS": 0.04}]}, {"quantity": "the classical barrier to capturing a hole, in eV, where the level is in the gap and the curves give one under 2.5", "methods_and_checks": ["DFT, in supercells of 120 to 224 sites, with the screened hybrid HSE06, r²SCAN with 1/ε∞ of exact exchange (DD-r²SCAN), the middle-range hybrid HISS and plain r²SCAN. Each has its own band edges and its own curves, along the line between the two charges' minima. A small v is a vacancy. These missed their lab check: half of 16 in HSE06 were 0.12 to 2.3 eV where the measured activation energy is under 0.09, so a high one doesn't show that the real capture is slow."], "members": [{"member": "(+1/0)"}, {"member": "(0/-1)", "note": "HSE06's, DD-r²SCAN's and HISS's rest on an extended curve."}]}]}